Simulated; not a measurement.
{"formula": "Fe5O2F8", "space_group": "P2_1", "property": "effective masses", "method": {"name": "r²SCAN+U without spin–orbit coupling or phonons, as the bare bands' conductivity masses, averaged over each edge's carriers at 300 K", "program": "The DFT code and BoltzTraP2 26.3.1"}, "notes": ["A carrier's mass is the harmonic mean over directions.", "The distance to the next band is the least at one k-point, among the states within 0.1 eV of the edge.", "The moments are held in their order, which a real crystal may have lost at 300 K. Another order, even of nearly the same energy, can halve or double a heavy mass.", "Values are capped at 50 mₑ. A heavier mass is only rough, and the interpolation's noise can make it far too light.", "These masses can depend strongly on the U, and with the same U two codes differed by a quarter in one of our tests. Real carriers in such a crystal may hop as small polarons, which are left out.", "Coordinates of k are in the reciprocal axes of the conventional cell.", "The remaining notes are on the crystal's structure and ground state.", "In our tests on five chlorides and bromides, the gap in r²SCAN with a U was up to 1.5 eV too narrow. We have tested no fluoride, whose gap may be several eV too narrow.", "r²SCAN+U can choose the wrong magnetic order, or give one to a crystal that really has none."], "caution": "Some of these results are doubtful; see the notes after them.", "structure": {"cell": {"a": 7.902, "b": 4.706, "c": 9.896, "beta": 107.33}, "sites": [["Fe", "2a", 0.0394, 0, 0.163], ["Fe", "2a", 0.156, 0.4341, 0.4472], ["Fe", "2a", 0.251, 0.9388, 0.755], ["Fe", "2a", 0.3364, 0.474, 0.0404], ["Fe", "2a", 0.4309, 0.9642, 0.3477], ["O", "2a", 0.1848, 0.6695, 0.8614], ["O", "2a", 0.1951, 0.163, 0.3184], ["F", "2a", 0.0299, 0.1708, 0.7283], ["F", "2a", 0.0941, 0.246, 0.0133], ["F", "2a", 0.1109, 0.7663, 0.5691], ["F", "2a", 0.2631, 0.7557, 0.1617], ["F", "2a", 0.32, 0.2493, 0.6412], ["F", "2a", 0.3967, 0.6482, 0.4715], ["F", "2a", 0.4056, 0.1583, 0.9264], ["F", "2a", 0.4894, 0.7681, 0.7738]], "relaxed_in": "r²SCAN+U (U = 2.5 eV on Fe)", "starting_structure": "a calculated one from the Materials Project"}, "values": {"electron_mass_mₑ": "over 50", "electron_masses_by_direction_mₑ": {"along b": "over 50", "at 4° from a": "over 50", "at 4° from the normal to the ab plane": "over 50"}, "electron_density_of_states_mass_mₑ": 29, "effective_density_of_conduction_states_at_300_K_per_cm3": 4e+21, "conduction_bottom_at": "zone-boundary point k = (0, 0, 0.5)", "distance_to_the_next_conduction_band_of_its_spin_eV": 0.16, "hole_mass_mₑ": "over 50", "hole_masses_by_direction_mₑ": {"along a": "over 50", "along b": "over 50", "normal to the ab plane": "over 50"}, "hole_density_of_states_mass_mₑ": 25, "effective_density_of_valence_states_at_300_K_per_cm3": 3.2e+21, "valence_top_at": "zone-boundary point k = (0, 0.5, 0.5)", "distance_to_the_next_valence_band_of_its_spin_eV": 0.25}, "ground_state": {"method": "r²SCAN+U", "program": "dft", "energy_above_hull_meV_per_atom": 37, "magnetic_order": "antiferromagnetic"}, "notes_on_the_results": {"notes": ["Electrons, whose edge lies at the zone-boundary point k = (0, 0, 0.5): 290 mₑ along b, 2500 at 4° from a and 20000 at 4° from the normal to the ab plane, with a harmonic mean of 780. Their density-of-states mass, with all bands and valleys, is 29.4 mₑ. At the edge's own wavevector, the next band of its spin lies 0.22 eV higher. Among the states within 0.1 eV of the edge, that vertical distance falls to about 0.16 eV.", "Holes, whose edge lies at the zone-boundary point k = (0, 0.5, 0.5): 140 mₑ along a, 180 along b and 4700 normal to the ab plane, with a harmonic mean of 240. Their density-of-states mass, with all bands and valleys, is 25.2 mₑ. At the edge's own wavevector, the next band of its spin lies 0.27 eV lower. Among the states within 0.1 eV of the edge, that vertical distance falls to about 0.25 eV.", "The gap of these bands, 0.79 eV, is well under HSE06's, 1.35, but HSE06 can overstate the gaps of such compounds, so either may be the nearer."], "on_the_method": {"known_error": "We have no test on magnets or on bands as narrow as its electrons' and holes', whose masses depend strongly on the functional and the U, and whose real carriers often hop as small polarons."}}, "run_times": {"this_property": ["r²SCAN+U single point with band energies, 4 runs (30 atoms, 120 k-points, spin-polarised): from 1.9 min (bands at 40 k-points) to 5.3 min (bands at 320 k-points) on 16 vCPUs (AMD EPYC), summing to 14 min.", "BoltzTraP2, band interpolation and Boltzmann transport (30 atoms, 12 bands, 74 irreducible k-points): 7 s on 4 vCPUs (AMD EPYC).", "Together these used 3.7 vCPU-hours."]}}